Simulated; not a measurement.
{"series": "Exchange of hydroxide, oxide or water for Cl⁻, and a proton, to give Zr(IV) with n × chloride, at a net charge of +2", "what_changes": "the number of ligands, n", "about": "These values are gathered from the members' own records, and the series may have further members that aren't given here. A pair of members is compared in the methods that have both. The methods disagree on it if two put it in opposite orders, each by more than any stated margin, and it's otherwise too close to tell if one is within that margin. Signs are counted likewise. A percentage is null where the mean size is within the margin. Agreement between methods doesn't show that they're right.", "quantities": [{"quantity": "log₁₀ K of exchange, with 12 outer waters", "methods_and_checks": ["Single points in def2-TZVPD and SMD water, with any CCSD(T) in a local approximation (DLPNO) and near its basis limit, on B3LYP-D4's structures and vibrations of the lowest forms that a learned potential proposed, at 25 °C. Any CCSD(T) has ωB97M-V's outer waters. All methods share their arrangements, which scatter by about 6 kJ/mol a solute, so small differences between members may be chance. We found too few measured constants of this sort to check it. As a rough guide, this is the check of our binding constants. Against 553 binding constants that were measured, or follow from measured constants, ωB97M-V's values with 12 outer waters were 2.5 powers of ten off on average (50% of their mean size), with a mean error of +1.8."], "members": [{"member": "n = 1", "note": "[Zr(OH)₂(H₂O)₆]²⁺ + Cl⁻ + H⁺ ⇌ [ZrCl(OH)(H₂O)₆]²⁺ + H₂O.", "ωB97M-V": -1.2, "PBE0-D3(BJ)": -0.8, "r²SCAN-D4": -2.5, "CCSD(T)": 0.6}, {"member": "n = 2", "note": "[ZrCl(OH)(H₂O)₆]²⁺ + Cl⁻ + H⁺ ⇌ [ZrCl₂(H₂O)₆]²⁺ + H₂O.", "ωB97M-V": -3.6, "PBE0-D3(BJ)": -3.7, "r²SCAN-D4": -5.1, "CCSD(T)": -1.5}], "agreement": {"margin": 0.5, "all methods": {"on_each_member's_sign": {"agree": 1, "disagree": 1}, "on_each_pair's_order": {"agree": 1, "disagree": 0}}, "PBE0-D3(BJ) against ωB97M-V": {"on_each_member's_sign": {"agree": 2, "disagree": 0}, "on_each_pair's_order": {"agree": 1, "disagree": 0}, "mean_difference": 0.15, "mean_absolute_difference_as_percent_of_the_mean_size": 10.4, "mean_absolute_difference_in_changes_between_members_as_percent_of_their_mean_size": 20.8}, "r²SCAN-D4 against ωB97M-V": {"on_each_member's_sign": {"agree": 2, "disagree": 0}, "on_each_pair's_order": {"agree": 1, "disagree": 0}, "mean_difference": -1.4, "mean_absolute_difference_as_percent_of_the_mean_size": 58.3, "mean_absolute_difference_in_changes_between_members_as_percent_of_their_mean_size": 8.3}, "CCSD(T) against ωB97M-V": {"on_each_member's_sign": {"agree": 1, "disagree": 1}, "on_each_pair's_order": {"agree": 1, "disagree": 0}, "mean_difference": 1.95, "mean_absolute_difference_as_percent_of_the_mean_size": 81.2, "mean_absolute_difference_in_changes_between_members_as_percent_of_their_mean_size": 12.5}}}, {"quantity": "log₁₀ K of exchange, with no outer waters", "methods_and_checks": ["Single points in def2-TZVPD and SMD water, with any CCSD(T) in a local approximation (DLPNO) and near its basis limit, on B3LYP-D4's structures and vibrations of the lowest forms that a learned potential proposed, at 25 °C. Each species' form was chosen by ωB97M-V, allowing for outer waters, and so needn't be its lowest without them, or in another method. We found too few measured constants of this sort to check it. As a rough guide, this is the check of our binding constants. Against 553 binding constants that were measured, or follow from measured constants, ωB97M-V's values with no outer waters were 9.3 powers of ten off on average (185% of their mean size), with a mean error of +9.3."], "members": [{"member": "n = 1", "note": "[Zr(OH)₂(H₂O)₆]²⁺ + Cl⁻ + H⁺ ⇌ [ZrCl(OH)(H₂O)₆]²⁺ + H₂O.", "ωB97M-V": 4.4, "PBE0-D3(BJ)": 7.7, "r²SCAN-D4": 6.2, "LC-ωPBE-D3(BJ)": 8.0, "CCSD(T)": 7.8}, {"member": "n = 2", "note": "[ZrCl(OH)(H₂O)₆]²⁺ + Cl⁻ + H⁺ ⇌ [ZrCl₂(H₂O)₆]²⁺ + H₂O.", "ωB97M-V": -0.2, "PBE0-D3(BJ)": 3.3, "r²SCAN-D4": 1.7, "LC-ωPBE-D3(BJ)": 3.4, "CCSD(T)": 3.6}], "agreement": {"margin": 0.5, "all methods": {"on_each_member's_sign": {"agree": 1, "disagree": 0, "too_close_to_tell": 1}, "on_each_pair's_order": {"agree": 1, "disagree": 0}}, "PBE0-D3(BJ) against ωB97M-V": {"on_each_member's_sign": {"agree": 1, "disagree": 0, "too_close_to_tell": 1}, "on_each_pair's_order": {"agree": 1, "disagree": 0}, "mean_difference": 3.4, "mean_absolute_difference_as_percent_of_the_mean_size": 147.8, "mean_absolute_difference_in_changes_between_members_as_percent_of_their_mean_size": 4.3}, "r²SCAN-D4 against ωB97M-V": {"on_each_member's_sign": {"agree": 1, "disagree": 0, "too_close_to_tell": 1}, "on_each_pair's_order": {"agree": 1, "disagree": 0}, "mean_difference": 1.85, "mean_absolute_difference_as_percent_of_the_mean_size": 80.4, "mean_absolute_difference_in_changes_between_members_as_percent_of_their_mean_size": 2.2}, "LC-ωPBE-D3(BJ) against ωB97M-V": {"on_each_member's_sign": {"agree": 1, "disagree": 0, "too_close_to_tell": 1}, "on_each_pair's_order": {"agree": 1, "disagree": 0}, "mean_difference": 3.6, "mean_absolute_difference_as_percent_of_the_mean_size": 156.5, "mean_absolute_difference_in_changes_between_members_as_percent_of_their_mean_size": 0.0}, "CCSD(T) against ωB97M-V": {"on_each_member's_sign": {"agree": 1, "disagree": 0, "too_close_to_tell": 1}, "on_each_pair's_order": {"agree": 1, "disagree": 0}, "mean_difference": 3.6, "mean_absolute_difference_as_percent_of_the_mean_size": 156.5, "mean_absolute_difference_in_changes_between_members_as_percent_of_their_mean_size": 8.7}}}, {"quantity": "the product's shortest bond from the centre to that ligand, in Å", "methods_and_checks": ["B3LYP-D4 in C-PCM water, with no outer waters. Each species' form was chosen by ωB97M-V, allowing for outer waters, and so needn't be its lowest without them, or in another method."], "members": [{"member": "n = 1", "note": "In [ZrCl(OH)(H₂O)₆]²⁺.", "B3LYP-D4": 2.511}, {"member": "n = 2", "note": "In [ZrCl₂(H₂O)₆]²⁺.", "B3LYP-D4": 2.473}]}]}